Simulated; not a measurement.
{"formula": "ScNi3Al2", "space_group": "P6/mmm", "property": "electric field gradients and quadrupole couplings", "method": {"name": "r²SCAN", "program": "our DFT code", "known_error": "In our tests on 74 crystals, 83 quadrupole couplings of various elements lay typically 10% from the measured ones, and within 25% four times in five, though small ones can be far off."}, "notes": ["The gradients are for atoms at rest. Vzz is the tensor's principal value of largest size. A coupling is the size of eQVzz/h, for the isotope's tabulated quadrupole moment Q (Stone, IAEA, INDC(NDS)-0833, 2021).", "The gradient at Ni is less sure than the known error says. In our repeats of gradients over 0.3 × 10²¹ V/m² that passed our other checks, our DFT code's and VASP's sizes differed by over a quarter at 17 of 48 sites of Ni and 12 of 44 of Ir, against 4% of all others."], "caution": "Some of these results are doubtful; see the notes after them.", "values": {"sites": {"Sc": {"Vzz_1e21_V_per_m2": 1.37, "asymmetry": 0.0, "isotope": "45Sc", "quadrupole_coupling_size_MHz": 7.27, "highest_NQR_line_MHz": 1.56}, "Ni": {"Vzz_1e21_V_per_m2": 1.82, "asymmetry": 0.66, "isotope": "61Ni", "quadrupole_coupling_size_MHz": 7.11, "highest_NQR_line_MHz": 3.8}, "Al": {"Vzz_1e21_V_per_m2": -2.69, "asymmetry": 0.0, "Vzz_axis": "along c", "isotope": "27Al", "quadrupole_coupling_size_MHz": 9.55, "highest_NQR_line_MHz": 2.86}}}, "structure": {"cell": {"a": 5.03, "c": 3.781}, "sites": [["Sc", "1a", 0, 0, 0], ["Ni", "3g", 0.5, 0, 0.5], ["Al", "2c", "1/3", "2/3", 0]], "relaxed_in": "r²SCAN", "starting_structure": "a calculated one from the Alexandria database"}, "ground_state": {"method": "r²SCAN", "program": "our DFT code", "energy_above_hull_meV_per_atom": 76, "magnetic_order": "none"}, "notes_on_the_results": {"notes": ["By Löwdin's projections, Al's p orbital along the axis of Vzz holds 0.94 electrons, and the two across it 0.84 each on average. These counts move charge from anions to cations, so they compare only between sites with like neighbours, and to about 0.03 electron. In our tests an imbalance of under 0.2 electron followed the gradient poorly.", "At Sc and Ni, a coarser mesh of k-points may change the gradient by up to a quarter, or by 0.04 × 10²¹ V/m² where it is small."]}, "run_times": {"this_property": ["Our DFT code, r²SCAN single point with electric field gradients, 2 runs (6 atoms): 18 s (2,873 k-points) and 31 s (5,632 k-points) on 4 vCPUs (AMD EPYC).", "Our DFT code, r²SCAN single point (6 atoms, 1,300 k-points): 13 s on 4 vCPUs (AMD EPYC).", "Together these used 4.1 vCPU-minutes."]}}